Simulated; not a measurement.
{"formula": "Ca2Pd5P2", "space_group": "P4/mmm", "property": "plasma frequency and Fermi velocity", "method": {"name": "r²SCAN", "program": "The DFT code and BoltzTraP2 26.3.1", "known_error": "In our tests on 28 metals, its plasma frequencies missed the measured ones by 13% in the median and were mostly too high, most of all in the magnets Fe and FeSn, at 1.7 and 2.6 times the measured."}, "notes": ["BoltzTraP2 interpolated the bands from 846 irreducible k-points. The sums over the Fermi surface are at 300 K, without spin–orbit coupling. The plasma frequency is Drude's, unscreened. All electrons are taken to have one mean free path λ, which isn't calculated. Correlations that make electrons heavier are left out."], "structure": {"cell": {"a": 4.142, "c": 8.745}, "sites": [["Ca", "1a", 0, 0, 0], ["Ca", "1b", 0, 0, 0.5], ["Pd", "1c", 0.5, 0.5, 0], ["Pd", "4i", 0, 0.5, 0.2383], ["P", "2h", 0.5, 0.5, 0.375]], "relaxed_in": "r²SCAN", "starting_structure": "a calculated one from the Open Quantum Materials Database"}, "values": {"plasma_frequency_eV": 3.06, "rms_fermi_velocity_1e5_m_per_s": 4.9, "resistivity_times_mean_free_path_1e-16_ohm_m2": 29.6, "lowest_plasma_frequency_eV": 2.95, "highest_plasma_frequency_eV": 3.26, "resistivity_times_mean_free_path_along_best_axis_1e-16_ohm_m2": 28.4, "resistivity_times_mean_free_path_along_worst_axis_1e-16_ohm_m2": 30.2}, "ground_state": {"method": "r²SCAN", "program": "dft", "energy_above_hull_meV_per_atom": 37, "magnetic_order": "none"}, "notes_on_the_results": {"notes": ["The plasma frequency is 2.95 eV in the ab plane and 3.26 along c, with a root mean square of 3.06. On their own k-mesh, these sums have 0.25 states per eV and atom at the Fermi level.", "The resistivity times λ is 30.2 × 10⁻¹⁶ Ω m² in the ab plane and 28.4 along c, with a harmonic mean of 29.6."]}, "run_times": {"this_property": ["r²SCAN single point with band energies, 2 runs (9 atoms, 294 k-points): 16 s (bands at 60 k-points) and 17 s (bands at 135 k-points) on 4 vCPUs (AMD EPYC).", "r²SCAN single point with band energies, 5 runs (9 atoms, 294 k-points): from 9 s (bands at 324 k-points) to 17 s (bands at 846 k-points) on 16 vCPUs (AMD EPYC), summing to 59 s.", "BoltzTraP2, band interpolation and Boltzmann transport, 4 runs (9 atoms, 5 bands): from 6 s (60 irreducible k-points) to 12 s (846 irreducible k-points) on 4 vCPUs (AMD EPYC), summing to 34 s.", "Together these used 20 vCPU-minutes."]}}